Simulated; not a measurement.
{"formula": "V3GeC", "space_group": "Cmcm", "property": "dilute substitutional solute", "of": {"solute": "Al"}, "method": {"name": "r²SCAN supercell, relaxed in a fixed cell and corrected for its strain", "program": "dft", "known_error": "In pure non-magnetic metals, plain r²SCAN missed 22 measured heats of solution by 0.13 eV on average and up to 0.5, 32 changes of volume by 0.6 Å³ and up to 3.8, with transition metals' the worst, and 18 bindings with a vacancy by 0.07 eV and up to 0.2, and all three heats at saturation were 0.3 to 0.7 eV too high; no compound was checked."}, "notes": ["One atom of Al took the place of one of Ge or V or C in a supercell of 80 atoms that repeats every 9.9 Å, and the atoms were relaxed in the fixed cell. Each of four unlike sites was calculated.", "An element's sites are numbered in the order in which the structure lists them."], "structure": {"cell": {"a": 3.058, "b": 9.949, "c": 7.819}, "sites": [["V", "4c", 0, 0.0413, 0.25], ["V", "8f", 0, 0.3702, 0.0484], ["Ge", "4c", 0, 0.7438, 0.25], ["C", "4a", 0, 0, 0]], "relaxed_in": "r²SCAN", "starting_structure": "a calculated one from the Materials Project"}, "values": {"replaces": "Ge", "heat_of_solution_from_its_element_eV": -0.2, "chemical_potential_of_the_replaced_atom_for_that_heat_from_its_element_eV": -0.7, "heat_of_solution_at_saturation_eV": 0.47, "change_of_volume_Å3_per_solute_atom": 0.9}, "ground_state": {"method": "r²SCAN", "program": "dft", "energy_above_hull_meV_per_atom": 0, "magnetic_order": "none"}, "notes_on_the_results": {"notes": ["Its heat of solution on Ge is −0.20 eV, counted from fcc Al (space group Fm-3m), so dissolving it gives off heat. That is for the growth of the host that favours the solute most, with a chemical potential, counted from the element at 0 K, of −0.70 eV for Ge, in equilibrium with solid V₁₀Ge₆C (structure by analogy) and solid V₂C (structure by analogy). The heat would be 1.00 eV on V1, 1.15 eV on V2 and 4.25 eV on C, in the growth that favours each. So those differences needn't be site preferences. The Al prefers the site of Ge to that of V1 by 1.29 eV where the host is grown poorest in Ge or C, and the site of Ge to that of V1 by 1.07 eV where it is poorest in V. At saturation the heat on Ge is 0.47 eV, with chemical potentials, counted from the elements at 0 K, of −0.67 eV for Al and −0.70 eV for Ge, in equilibrium with solid V₁₀Ge₆C (structure by analogy), solid V₂C (structure by analogy) and solid V₁₂Al₃C₈ from the Materials Project. That heat depends on how stable solid V₁₀Ge₆C and solid V₂C really are, for which only a predicted structure was used. The higher the heat at saturation, the less dissolves.", "With the Al on Ge, relaxing moves the nearest atoms: 9 V by 0.03 Å outwards on average. The Al ends 0.02 Å off the site, and as nearest neighbours has 9 V at 2.55 to 2.92 Å and 2 Ge at 2.99 Å. By the cell's stress and the host's bulk modulus, each atom of Al would swell the crystal by 0.9 Å³, or 7% of a mean atom's volume. This state has no moments, and no run started with one on the solute.", "On V1 the Al would change the volume by +1.5 Å³, and has 2 C at 2.00 Å. On V2 it would change the volume by +1.7 Å³, and has 2 C at 2.06 Å. On C it would change the volume by +14.0 Å³, and has 6 V at 2.25 to 2.30 Å.", "No site between the atoms was calculated. Each cell was relaxed again after the Al had been pushed 0.3 Å off its place, so that no symmetry could hold it. That gained no more than 0.02 eV. A lower form may still have been missed. Zero-point motion and the entropy of vibrations are left out."]}, "run_times": {"this_property": ["Choice of a supercell: 3 s on 16 vCPUs (AMD EPYC).", "r²SCAN single point (10 atoms, 1,200 k-points): 4 s on one H100 GPU.", "r²SCAN single point, 10 runs: from 37 s (10 atoms, 1,200 k-points) to 6.5 min (80 atoms, 150 k-points) on 16 vCPUs (AMD EPYC), summing to 26 min.", "r²SCAN relaxation in a fixed cell, 12 runs (80 atoms, 3×3×3 k-mesh): from 54 s (4 steps) to 2.7 min (5 steps) on 16 vCPUs (AMD EPYC), summing to 19 min.", "Together these used 12 vCPU-hours and 4 s of an H100.", "Its runs, timed or not, include those on the perfect crystal, but not any shared ones behind its elements' energies and its competing phases."]}}